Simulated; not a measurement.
{"formula": "HfTiAl", "space_group": "P6_3/mmc", "property": "orbital make-up of the electronic states", "method": {"name": "r²SCAN, with Löwdin's projections of the states", "program": "our DFT code", "known_error": "In our tests on 61 crystals, our DFT code and VASP agreed within 0.05 eV on a centre and 1 point on a share nine times in ten, but another choice of orbitals often changes a share by 10 to 60% of itself, and typically moves a centre by 0.1 eV, or by 0.3 for an early metal's d and 0.7 for a metal's p."}, "notes": ["Our DFT code projects the states on free atoms' orbitals, made orthogonal by Löwdin's method, and our own script averages over energy, so counts and shares are approximate.", "A shell's centre is the mean energy of the middle 80% of its filled states, over all its element's atoms, and its marks are the means around their 10% and 90% points. Its count includes its share of the bonds, so a formally empty shell has one too.", "Energies are from the Fermi level, and states are counted down to −17 eV. A shell may have gaps between its marks, so its centre is a mean and needn't be a level. Weight in a distant band can pull a mark far out, and the centre too.", "Densities of states are of both spins, and are converged to about 5%, except beside narrow peaks and in dips. Those at the Fermi level are averaged over about 0.1 eV, so beside a steep edge they take in its tail.", "The rest of the states lies in shells that aren't named, such as most elements' outer s, or in no orbital, as between the atoms. Most metals' empty p shells aren't projected on, so their neighbours' counts and shares take in part of that weight.", "These states are calculated without spin–orbit coupling, which would split Hf 5d."], "structure": {"cell": {"a": 4.646, "c": 5.81}, "sites": [["Hf", "2a", 0, 0, 0], ["Ti", "2c", "1/3", "2/3", 0.25], ["Al", "2d", "1/3", "2/3", 0.75]], "relaxed_in": "r²SCAN", "starting_structure": "a calculated one from the Open Quantum Materials Database"}, "values": {"filled_shells": {"Hf 5d": {"electrons_per_atom": 3.2, "centre_eV": -1.68, "lower_mark_eV": -4.4, "upper_mark_eV": -0.3}, "Ti 3d": {"electrons_per_atom": 2.9, "centre_eV": -1.23, "lower_mark_eV": -3.5, "upper_mark_eV": -0.2}, "Al 3p": {"electrons_per_atom": 2.5, "centre_eV": -2.28, "lower_mark_eV": -4.8, "upper_mark_eV": -0.8}}, "states_at_the_fermi_level_per_eV_per_atom": 0.86, "mean_states_per_eV_per_atom_in_ranges_from_the_fermi_level": {"−1.5 to 0 eV": 1.02, "−0.3 to 0 eV": 0.92, "0 to 0.3 eV": 0.84, "0 to 1.5 eV": 0.87}, "shares_at_the_fermi_level_percent": {"Ti 3d": 52, "Hf 5d": 35, "Al 3p": 7, "the rest": 6}, "states_at_the_fermi_level_per_eV_per_atom_of_its_element": {"Hf 5d": 0.89, "Ti 3d": 1.33, "Al 3p": 0.19}}, "ground_state": {"method": "r²SCAN", "program": "our DFT code", "energy_above_hull_meV_per_atom": 19, "magnetic_order": "none"}, "notes_on_the_results": {"notes": ["Within 1.5 eV of the Fermi level the density of states, per eV and atom and averaged over about 0.1 eV, is highest (1.67) at +1.35 eV. Within 1.5 eV of the Fermi level it is lowest (0.16) at +0.55 eV."]}, "run_times": {"this_property": ["Our DFT code, r²SCAN single point with density of states (6 atoms, 486 k-points, 3,072-point k-mesh for the density of states): 27 s on 4 vCPUs (AMD EPYC)."]}}